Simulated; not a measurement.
{"formula": "Ba3Sr2Ca2In4", "space_group": "P-3m1", "property": "orbital make-up of the electronic states", "method": {"name": "r²SCAN, with Löwdin's projections of the states", "program": "our DFT code", "known_error": "In our tests on 61 crystals, our DFT code and VASP agreed within 0.05 eV on a centre and 1 point on a share nine times in ten, but another choice of orbitals often changes a share by 10 to 60% of itself, and typically moves a centre by 0.1 eV, or by 0.3 for an early metal's d and 0.7 for a metal's p."}, "notes": ["Our DFT code projects the states on free atoms' orbitals, made orthogonal by Löwdin's method, and our own script averages over energy, so counts and shares are approximate.", "A shell's centre is the mean energy of the middle 80% of its filled states, over all its element's atoms, and its marks are the means around their 10% and 90% points. Its count includes its share of the bonds, so a formally empty shell has one too.", "Energies are from the Fermi level, and states are counted down to −17 eV. A shell may have gaps between its marks, so its centre is a mean and needn't be a level. Weight in a distant band can pull a mark far out, and the centre too.", "Densities of states are of both spins, and are converged to about 5%, except beside narrow peaks and in dips. Those at the Fermi level are averaged over about 0.1 eV, so beside a steep edge they take in its tail.", "The rest of the states lies in shells that aren't named, such as most elements' outer s, or in no orbital, as between the atoms. Most metals' empty p shells aren't projected on, so their neighbours' counts and shares take in part of that weight.", "The empty d shells of Ba, Sr and Ca are projected on for the shares, and not for the counts.", "The d shells of Ba, Sr and Ca are wide enough to take in part of the neighbours' states, so their weight at the Fermi level can be too high.", "These states are calculated without spin–orbit coupling, which would split Ba 5p and In 5p."], "caution": "The crystal's structure or ground state is in some doubt; see the notes after the results.", "structure": {"cell": {"a": 5.883, "c": 14.806}, "sites": [["Ba", "1a", 0, 0, 0], ["Ba", "2c", 0, 0, 0.2705], ["Sr", "2d", "1/3", "2/3", 0.417], ["Ca", "2d", "1/3", "2/3", 0.8742], ["In", "2d", "1/3", "2/3", 0.1273], ["In", "2d", "1/3", "2/3", 0.6493]], "relaxed_in": "r²SCAN", "starting_structure": "a calculated one from the Alexandria database"}, "values": {"filled_shells": {"Ba 5p": {"electrons_per_atom": 6.0, "centre_eV": -14.23, "lower_mark_eV": -14.6, "upper_mark_eV": -14.1}, "In 5s": {"electrons_per_atom": 1.7, "centre_eV": -5.07, "lower_mark_eV": -5.7, "upper_mark_eV": -3.7}, "In 5p": {"electrons_per_atom": 3.3, "centre_eV": -0.94, "lower_mark_eV": -1.9, "upper_mark_eV": -0.2}}, "states_at_the_fermi_level_per_eV_per_atom": 0.39, "mean_states_per_eV_per_atom_in_ranges_from_the_fermi_level": {"−1.5 to 0 eV": 0.79, "−0.3 to 0 eV": 0.83, "0 to 0.3 eV": 1.01, "0 to 1.5 eV": 0.78}, "shares_at_the_fermi_level_percent": {"In 5p": 46, "Ba 5d": 22, "Sr 4d": 14, "Ca 3d": 9, "In 5s": 2, "the rest": 6}, "states_at_the_fermi_level_per_eV_per_atom_of_its_element": {"Ba 5d": 0.31, "Sr 4d": 0.3, "Ca 3d": 0.19, "In 5s": 0.023, "In 5p": 0.5}}, "ground_state": {"method": "r²SCAN", "program": "our DFT code", "energy_above_hull_meV_per_atom": 97, "magnetic_order": "antiferromagnetic"}, "notes_on_the_results": {"notes": ["Within 1.5 eV of the Fermi level the density of states, per eV and atom and averaged over about 0.1 eV, is highest (1.28) at −0.25 eV. It stays above half of that from −1.18 to −0.12 eV. Within 1.5 eV of the Fermi level it is lowest (0.39) at −0.05 eV.", "The remaining notes are on the crystal's structure and ground state.", "DFT often gives a metal weak moments that the real one lacks, so this one's may not be real."]}, "run_times": {"this_property": ["Our DFT code, r²SCAN single point with density of states, 2 runs (22 atoms, 147 k-points, 507-point k-mesh for the density of states, spin-polarised): 92 s to 1.8 min each on 16 vCPUs (AMD EPYC).", "Of these, the runs added for the analysis of the shells (methods run: r²SCAN) used 25 vCPU-minutes.", "Of these, the runs added for the analysis of the Fermi level (methods run: r²SCAN) used 29 vCPU-minutes.", "A calculation may also rest on runs that weren't added for it."]}}